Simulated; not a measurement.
{"property": "core-level binding energies and their shifts (XPS)", "surface": "bare cubic TaN(100), distorted", "species": "Hhfac (hexafluoroacetylacetone (enol)), adsorbed whole. 2 of its O are each bonded to 1 Ta of the surface; 2 of its C are each bonded to 1 Ta of the surface.", "structure_from": "r²SCAN+rVV10 in our DFT code relaxed it, after a search with a learned potential. It's the lowest structure found in which the adsorbate stays whole, and its reactions, which may lead lower, weren't searched for. In that functional it lies at -4.28 eV from the clean slab and the free adsorbate.", "series": ["Core levels after adsorption of the β-diketones on bare cubic TaN(100), distorted, changing the end groups", "Core levels after adsorption of Hhfac on the bare (100) faces of cubic nitrides and carbides, changing the compound"], "slab": "The slab was cut from the bulk crystal, with 3 atomic layers. The lowest is held at the bulk's places. The best arrangements from annealing with the learned potential PET-MAD-S were at most 0.01 eV lower in DFT. Here its cell has 48 Ta, 48 N, 2 O, 5 C, 6 F and 2 H in all, on 1.54 nm², which makes 0.65 of the added species per nm². Real cubic TaN has vacancies. This perfect, thin slab distorts, which lifts one top N in four and lowers the energy by about 0.17 eV for each top Ta. That pattern is this cell's, not a measured one, and an adsorbate can change it. The clean face is metastable, as a rearranged form of a slab of 64 atoms lies about 0.9 eV lower in r²SCAN+rVV10.", "definition": "A binding energy is the energy that takes one electron out of that atom's core shell, with the other electrons relaxed and the nuclei held, as in the main line of an X-ray photoelectron spectrum (XPS). It counts from the Fermi level. For a shift from a gas, the clean face's work function is added. A shift is this line less the other, so that a positive one is a higher binding energy. Its initial-state part is the change in the depth of the shell's Kohn–Sham level without a hole, and its final-state part is the rest, which is negative where the hole is better screened. Satellites, multiplets and vibrations are left out.", "method": "Plane-wave PAW DFT in VASP 6.6.1, in r²SCAN, RPBE and PBEsol, all on that one structure, with a cutoff of 450 eV, real-space projectors, Gaussian smearing of 0.15 eV, a Γ-centred 3×3 mesh, and the Coulomb kernel cut off across the vacuum. The PAW files are Ta_pv, N_GW, O, C, F and H. Each energy is the difference of two self-consistent total energies, with and without the hole (ΔSCF). The hole is spherical and has no spin, and the rest of the core is frozen. The runs have no spin. The electron goes to the Fermi level. Our own classical correction, for a charge and its mirror image with the calculated dipole, takes out the repulsion of the hole's periodic images. Charges are Bader's, from critic2, and count the hole's own. They're only a rough guide to a shift, since a hole makes its atom's basin swell, and the border between two atoms of one element moves easily. So a species' gain of Bader electrons overstates what the hole draws from the slab, most of all where its atom is bonded to the surface. A bond here is a distance within about 0.4 Å of the sum of two covalent radii.", "scale": "The calculation gives only differences, so each functional is made to match one measured line of each element, which no shift depends on: O 1s at 539.9 eV in H2O gas (as given by Ozaki et al., 2016); C 1s at 290.84 eV in CH4 gas (as given by Wang and Chong, 2025); F 1s at 694.31 eV in HF gas (as given by Beach, 1985); Ta 4f7/2 at 21.6 eV from the Fermi level in tantalum (as given by the X-Ray Data Booklet); N 1s at 405.52 eV in NH3 gas (as given by Jana and Herbert, 2023).", "known_errors": "Our lab check was on faces of metals, clean and with atoms or small molecules. r²SCAN missed 19 measured shifts of the substrate's own top atoms by 0.07 eV on average, or 20% of their mean size (RPBE by 0.06 eV and PBEsol by 0.06 eV), and by 0.1 at most, and had the right sign in 15 of the 15 of 0.2 eV or more. It missed 34 binding energies by 0.20 eV on average, or 0.05% (RPBE by 0.26 eV and PBEsol by 0.27 eV), and by 0.7 at most. In a change of those from one species or surface to another it missed by 0.29 eV, or 23% of the changes' mean size. That met our own marks. It had no case like this one, with such a species on this sort of substrate, so these values' errors may be larger. The scale of Ta is set in a metallic crystal, and carries over to other materials less well. On such scales r²SCAN's binding energies of gases were off from measurements by -0.1 to +0.1 eV for Sn, -1.2 to -0.3 eV for Ti, -1.1 to -0.3 eV for Cr, +0.3 to +0.4 eV for Fe and +0.2 to +0.9 eV for Co (at most 0.3%), and no other element was tested. A distance between such a line and another element's has that error too, and shifts between like compounds should be surer. On the molecules by which we chose the PAW files, r²SCAN's shifts differed on average from those of all-electron PySCF, whose whole core relaxes, by 0.03 eV for O (2%; 8 molecules; 0.05 eV in the final-state part alone), 0.05 eV for C (1%; 10 molecules; 0.03 eV in the final-state part alone), 0.03 eV for F (3%; 8 molecules; 0.01 eV in the final-state part alone), 0.19 eV for Ta (6%; 3 molecules; 0.07 eV in the final-state part alone) and 0.04 eV for N (1%; 8 molecules; 0.02 eV in the final-state part alone). In tests on Al, Cu or Ru, a line moved by 0.02 eV on average and 0.07 at most with the holes twice as far apart, at the same coverage (6 holes, in PBEsol); by 0.01 eV on average and 0.02 at most with a finer k-mesh (6 holes, in PBEsol); by 0.04 eV on average and 0.14 at most with a cutoff of 600 eV and exact projectors (6 holes, in r²SCAN). At the top of a tall species the holes' distance moved one by 0.11 eV. No thicker slab of a metal was tested. No shift of a surface species from a free molecule was checked against measurements, and such a one also has the error of the face's vacuum level. The lines are for this coverage, and include the field of the species in the other cells. In three PBEsol tests outside metals, a quarter of the coverage moved a line by 0.14 to 0.37 eV, or 14 to 27% of the species' change to the vacuum level. A line also depends on its structure: bonds 0.02 Å shorter moved one molecule's Hf 4f by 0.22 eV.", "substrate": {"about": "Its own lines are of a hole in a supercell of 128 atoms of the bulk crystal, at the slab's calculated lattice. The scales' crystals have lattices of their own, so even a pure metal's line can differ a little from the one that sets its scale.", "doubt": "Ta's levels in the clean slab's middle lie 0.8 eV higher than the bulk's, from the Fermi level in r²SCAN. So the slab is probably too thin, or too distorted, and its lines and shifts may be off by as much.", "binding_energy_eV": {"Ta 4f7/2": {"r²SCAN": 24.02, "RPBE": 23.92, "PBEsol": 23.89}, "N 1s": {"r²SCAN": 398.42, "RPBE": 398.45, "PBEsol": 398.64}}, "clean_face's_work_function_eV": {"r²SCAN": 3.28, "RPBE": 3.18, "PBEsol": 3.49}, "work_function_with_the_species_in_r²SCAN_eV": 3.86}, "lines": [{"line": "O 1s", "atom": "O1", "which_is": "O in Hhfac, bonded to C, and to Ta of the surface", "atoms_like_it_with_itself": 1, "bond_lengths_ang": {"C": [1.33], "surface Ta": [2.1]}, "hydrogen_bonds": ["accepted from O, 1.97 Å from the H"], "height_over_the_clean_face's_outermost_heavy_atom_ang": 1.4, "binding_energy_eV": {"r²SCAN": 532.01, "RPBE": 531.9, "PBEsol": 532.02}, "shifts": [{"from": "free Hhfac's O bonded to C", "eV": {"PBEsol": -3.43}, "initial-state_part_in_r²SCAN_eV": -1.26, "final-state_part_in_r²SCAN_eV": -2.36}], "in_r²SCAN": {"bader_charge_without_and_with_the_hole_e": [-1.23, -0.74], "species'_gain_of_bader_electrons_with_the_hole": 0.55, "correction_for_the_hole's_images_already_included_eV": -0.01}}, {"line": "C 1s", "atom": "C2", "which_is": "C in Hhfac, bonded to 2 C and O, and to Ta of the surface", "atoms_like_it_with_itself": 1, "bond_lengths_ang": {"C": [1.48, 1.51], "O": [1.49], "surface Ta": [2.34]}, "height_over_the_clean_face's_outermost_heavy_atom_ang": 1.5, "binding_energy_eV": {"r²SCAN": 286.4, "RPBE": 286.29, "PBEsol": 286.39}, "shifts": [{"from": "free Hhfac's C bonded to O and 2 C (the one at 294.33 eV in r²SCAN, 1.31, 1.36 and 1.52 Å from its heavy neighbours)", "eV": {"r²SCAN": -4.65, "RPBE": -4.53, "PBEsol": -4.38}, "initial-state_part_in_r²SCAN_eV": -2.18, "final-state_part_in_r²SCAN_eV": -2.47}], "in_r²SCAN": {"bader_charge_without_and_with_the_hole_e": [0.2, -0.61], "species'_gain_of_bader_electrons_with_the_hole": 0.63, "correction_for_the_hole's_images_already_included_eV": -0.02}}, {"line": "F 1s", "atom": "F3", "which_is": "F in Hhfac, bonded to C", "atoms_like_it_with_itself": 6, "bond_lengths_ang": {"C": [1.35]}, "height_over_the_clean_face's_outermost_heavy_atom_ang": 2.7, "binding_energy_eV": {"r²SCAN": 688.43, "RPBE": 688.25, "PBEsol": 688.21}, "shifts": [{"from": "free Hhfac's F bonded to C (the mean of 6 such atoms, at 694.49 eV in r²SCAN, which lie from 694.41 to 694.63)", "eV": {"r²SCAN": -2.78, "RPBE": -2.82, "PBEsol": -2.75}, "initial-state_part_in_r²SCAN_eV": -0.95, "final-state_part_in_r²SCAN_eV": -1.83}], "in_r²SCAN": {"bader_charge_without_and_with_the_hole_e": [-0.67, 0.03], "species'_gain_of_bader_electrons_with_the_hole": 0.41, "range_of_the_like_atoms'_initial-state_shifts_from_this_one_eV": [-0.26, 0.27], "correction_for_the_hole's_images_already_included_eV": -0.07}}, {"line": "O 1s", "atom": "O4", "which_is": "O in Hhfac, bonded to H and C, and to Ta of the surface", "atoms_like_it_with_itself": 1, "bond_lengths_ang": {"H": [0.98], "C": [1.49], "surface Ta": [2.28]}, "hydrogen_bonds": ["donated to O, 1.97 Å from the H"], "height_over_the_clean_face's_outermost_heavy_atom_ang": 1.5, "binding_energy_eV": {"r²SCAN": 533.8, "RPBE": 533.67, "PBEsol": 533.71}, "shifts": [{"from": "free Hhfac's O bonded to H and C", "eV": {"r²SCAN": -3.35, "RPBE": -3.37, "PBEsol": -3.2}, "initial-state_part_in_r²SCAN_eV": -0.93, "final-state_part_in_r²SCAN_eV": -2.42}], "in_r²SCAN": {"bader_charge_without_and_with_the_hole_e": [-1.18, -0.77], "species'_gain_of_bader_electrons_with_the_hole": 0.54, "correction_for_the_hole's_images_already_included_eV": -0.01}}, {"line": "C 1s", "atom": "C5", "which_is": "C in Hhfac, bonded to H and 2 C, and to Ta of the surface", "atoms_like_it_with_itself": 1, "bond_lengths_ang": {"H": [1.08], "C": [1.37, 1.48], "surface Ta": [2.82]}, "height_over_the_clean_face's_outermost_heavy_atom_ang": 1.9, "binding_energy_eV": {"r²SCAN": 284.95, "RPBE": 284.86, "PBEsol": 284.97}, "shifts": [{"from": "free Hhfac's C bonded to H and 2 C", "eV": {"r²SCAN": -3.56, "RPBE": -3.53, "PBEsol": -3.35}, "initial-state_part_in_r²SCAN_eV": -0.51, "final-state_part_in_r²SCAN_eV": -3.05}], "in_r²SCAN": {"bader_charge_without_and_with_the_hole_e": [-0.04, -1.27], "species'_gain_of_bader_electrons_with_the_hole": 0.8, "correction_for_the_hole's_images_already_included_eV": -0.01}}, {"line": "C 1s", "atom": "C6", "which_is": "C in Hhfac, bonded to O and 2 C", "atoms_like_it_with_itself": 1, "bond_lengths_ang": {"O": [1.33], "C": [1.37, 1.52]}, "height_over_the_clean_face's_outermost_heavy_atom_ang": 1.8, "binding_energy_eV": {"r²SCAN": 286.53, "RPBE": 286.37, "PBEsol": 286.5}, "shifts": [{"from": "free Hhfac's C bonded to O and 2 C (the one at 294.47 eV in r²SCAN, 1.23, 1.43 and 1.54 Å from its heavy neighbours)", "eV": {"r²SCAN": -4.66, "RPBE": -4.56, "PBEsol": -4.37}, "initial-state_part_in_r²SCAN_eV": -1.41, "final-state_part_in_r²SCAN_eV": -3.25}], "in_r²SCAN": {"bader_charge_without_and_with_the_hole_e": [0.54, -0.54], "species'_gain_of_bader_electrons_with_the_hole": 0.84, "correction_for_the_hole's_images_already_included_eV": 0.0}}, {"line": "C 1s", "atom": "C7", "which_is": "C in Hhfac, bonded to 3 F and C", "atoms_like_it_with_itself": 2, "bond_lengths_ang": {"F": [1.35, 1.35, 1.35], "C": [1.51]}, "height_over_the_clean_face's_outermost_heavy_atom_ang": 2.6, "binding_energy_eV": {"r²SCAN": 292.35, "RPBE": 291.99, "PBEsol": 291.99}, "shifts": [{"from": "free Hhfac's C bonded to 3 F and C (the one at 299.11 eV in r²SCAN, 1.34, 1.34, 1.34 and 1.52 Å from its heavy neighbours)", "eV": {"RPBE": -3.51, "PBEsol": -3.41}, "initial-state_part_in_r²SCAN_eV": -1.3, "final-state_part_in_r²SCAN_eV": -2.18}], "in_r²SCAN": {"bader_charge_without_and_with_the_hole_e": [1.77, 0.76], "species'_gain_of_bader_electrons_with_the_hole": 0.57, "range_of_the_like_atoms'_initial-state_shifts_from_this_one_eV": [0.0, 0.35], "correction_for_the_hole's_images_already_included_eV": -0.04}}, {"line": "Ta 4f7/2", "atom": "Ta8", "which_is": "surface Ta bonded to 5 N, and to C of the species", "atoms_like_it_with_itself": 2, "bond_lengths_ang": {"N": [2.21, 2.22, 2.23, 2.24, 2.31], "species C": [2.34]}, "height_over_the_clean_face's_outermost_heavy_atom_ang": -0.6, "binding_energy_eV": {"r²SCAN": 23.81, "RPBE": 23.66, "PBEsol": 23.62}, "shifts": [{"from": "the substrate's own line", "eV": {"r²SCAN": -0.21, "RPBE": -0.26, "PBEsol": -0.28}, "initial-state_part_in_r²SCAN_eV": -0.3, "final-state_part_in_r²SCAN_eV": 0.09}], "in_r²SCAN": {"bader_charge_without_and_with_the_hole_e": [1.91, 1.4], "range_of_the_like_atoms'_initial-state_shifts_from_this_one_eV": [0.0, 0.09], "correction_for_the_hole's_images_already_included_eV": 0.0}}, {"line": "Ta 4f7/2", "atom": "Ta9", "which_is": "surface Ta bonded to 5 N, and to O of the species", "atoms_like_it_with_itself": 2, "bond_lengths_ang": {"N": [2.17, 2.2, 2.21, 2.22, 2.26], "species O": [2.28]}, "height_over_the_clean_face's_outermost_heavy_atom_ang": -0.7, "binding_energy_eV": {"r²SCAN": 24.08, "RPBE": 23.93, "PBEsol": 23.9}, "shifts": [{"from": "the substrate's own line", "eV": {"r²SCAN": 0.06, "RPBE": 0.01, "PBEsol": 0.0}, "initial-state_part_in_r²SCAN_eV": -0.03, "final-state_part_in_r²SCAN_eV": 0.09}], "in_r²SCAN": {"bader_charge_without_and_with_the_hole_e": [1.97, 1.47], "range_of_the_like_atoms'_initial-state_shifts_from_this_one_eV": [0.0, 0.06], "correction_for_the_hole's_images_already_included_eV": 0.0}}], "agreement_of_the_functionals": {"shifts_whose_sign_they_agree_on": 8, "shifts_whose_sign_they_disagree_on": 0, "other_shifts_within_0.1_eV_of_zero_in_one_or_more": 1, "their_mean_span": "0.16 eV, or 5% of the shifts' mean size"}, "clean_face's_top_atoms'_binding_energies_in_r²SCAN_eV": ["Ta bonded to 5 N, 0.7 Å deep: 23.85"], "structure": {"about": "In Å, with z along the outward normal. The atoms with lines are numbered, and the rest of the species and the slab's nearest atoms follow.", "cell_ang": [[12.409, 0.0, 0.0], [0.0, 12.409, 0.0], [0.0, 0.0, 19.0]], "atoms": ["O1 0.00 0.00 0.00", "C2 -1.78 -2.52 0.09", "F3 -3.62 -3.33 1.31", "O4 -0.31 -2.76 0.02", "C5 -2.10 -1.11 0.43", "C6 -1.27 -0.02 0.39", "C7 -2.28 -3.45 1.17", "Ta8 -2.70 -2.89 -2.03", "Ta9 0.47 -3.06 -2.10", "F -1.74 -3.21 2.39", "F -2.01 -4.74 0.89", "C -1.69 1.21 1.20", "F -1.18 1.12 2.44", "F -1.22 2.37 0.68", "F -3.02 1.33 1.31", "H -3.06 -0.97 0.92", "H 0.11 -1.94 0.33", "Ta 0.51 0.19 -2.03", "N 0.45 -2.81 -4.25", "N -1.12 -4.58 -2.04", "N -4.34 -1.45 -1.69", "N 2.05 -4.54 -1.66", "N -1.06 -1.41 -2.19", "N 1.95 -1.45 -1.75", "N -4.16 -4.55 -1.77", "N -2.67 -3.15 -4.25", "Ta -2.74 0.00 -2.08", "N -1.13 1.70 -2.07", "Ta 1.88 -4.53 -4.10", "Ta -4.07 -1.43 -4.07", "Ta -0.95 -4.53 -4.23", "Ta 0.54 -6.03 -2.13", "Ta 3.44 -2.96 -2.14", "Ta -5.67 -3.04 -2.14", "Ta -1.28 -1.43 -4.29", "Ta 2.12 -1.42 -4.10", "Ta -4.34 -4.52 -4.11", "N 2.08 1.70 -1.67", "Ta -2.78 -6.19 -2.12", "N -4.17 -10.74 -1.76", "Ta -2.78 -9.09 -2.12"]}, "run_times": ["the ground state of a slab in VASP, in PBEsol and then RPBE and then r²SCAN (111 atoms): 2,169 s on 16 vCPUs (Intel Xeon).", "a core hole of a slab in VASP, in PBEsol and then RPBE and then r²SCAN, 9 runs (111 atoms): 2,159 to 3,104 s each on 16 vCPUs (AMD EPYC, Intel Xeon)."]}